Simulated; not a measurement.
{"formula": "Mn", "space_group": "Im-3m", "property": "orbital make-up of the electronic states", "method": {"name": "r²SCAN, with Löwdin's projections of the states", "program": "our DFT code", "known_error": "In our tests on 61 crystals, our DFT code and VASP agreed within 0.05 eV on a centre and 1 point on a share nine times in ten, but another choice of orbitals often changes a share by 10 to 60% of itself, and typically moves a centre by 0.1 eV, or by 0.3 for an early metal's d and 0.7 for a metal's p."}, "notes": ["Our DFT code projects the states on free atoms' orbitals, made orthogonal by Löwdin's method, and our own script averages over energy, so counts and shares are approximate.", "A shell's centre is the mean energy of the middle 80% of its filled states, over all its element's atoms, and its marks are the means around their 10% and 90% points. Its count includes its share of the bonds, so a formally empty shell has one too.", "Energies are from the Fermi level, and states are counted down to −12 eV. A shell may have gaps between its marks, so its centre is a mean and needn't be a level. Weight in a distant band can pull a mark far out, and the centre too.", "Densities of states are of both spins, and are converged to about 5%, except beside narrow peaks and in dips. Those at the Fermi level are averaged over about 0.1 eV, so beside a steep edge they take in its tail.", "The rest of the states lies in shells that aren't named, such as most elements' outer s, or in no orbital, as between the atoms. Most metals' empty p shells aren't projected on, so their neighbours' counts and shares take in part of that weight.", "The remaining notes are on the crystal's structure and ground state.", "r²SCAN can give a metal moments that are too large, or that the real one lacks, and can choose the wrong order.", "r²SCAN's large moments on Mn made several metals' volumes over 5% too large in our tests."], "structure": {"cell": {"a": 3.102}, "sites": [["Mn", "2a", 0, 0, 0]], "relaxed_in": "r²SCAN", "starting_structure": "a calculated one from the Alexandria database"}, "values": {"filled_shells": {"Mn 3d": {"electrons_per_atom": 5.6, "centre_eV": -3.58, "lower_mark_eV": -4.7, "upper_mark_eV": -1.5}}, "states_at_the_fermi_level_per_eV_per_atom": 0.71, "mean_states_per_eV_per_atom_in_ranges_from_the_fermi_level": {"−1.5 to 0 eV": 0.63, "−0.3 to 0 eV": 0.68, "0 to 0.3 eV": 0.74, "0 to 1.5 eV": 1.43}, "shares_at_the_fermi_level_percent": {"Mn 3d": 73, "the rest": 27}, "states_at_the_fermi_level_per_eV_per_atom_of_its_element": {"Mn 3d": 0.51}}, "ground_state": {"method": "r²SCAN", "program": "our DFT code", "energy_above_hull_meV_per_atom": 0, "magnetic_order": "antiferromagnetic"}, "notes_on_the_results": {"notes": ["Within 1.5 eV of the Fermi level the density of states, per eV and atom and averaged over about 0.1 eV, is highest (2.29) at +1.30 eV. Within 1.5 eV of the Fermi level it is lowest (0.56) at the lower end of that range.", "The remaining notes are on the crystal's structure and ground state.", "The crystal's relaxation began in space group I4/mmm with 1 atom in the primitive cell, and ended within 0.03 Å of the higher symmetry of space group Im-3m."]}, "run_times": {"this_property": ["Our DFT code, r²SCAN single point with density of states (2 atoms, 11×11×11 k-mesh, 21×21×21 k-mesh for the density of states, spin-polarised): 8 s on 4 vCPUs (Intel Xeon)."]}}